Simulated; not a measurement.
{"formula": "FeSb2S4", "space_group": "Pnma", "property": "magnetic ordering temperature, exchange couplings and magnons", "method": {"name": "r²SCAN linear response, with a classical Monte Carlo", "program": "The DFT code and UppASD 6.0.2"}, "notes": ["These values belong to the calculated collinear order, which may well not be the real one, and another order would have others.", "The spins are turned slightly, with all the electrons free to relax, and the energy is mapped on E = −Σ J e·e over pairs of unit vectors, so a positive J favours parallel spins.", "The model leaves out anisotropy, which can hold a collinear order against a small gain.", "The Curie–Weiss temperature is much rougher than an ordering temperature, and can have the wrong sign where couplings compete.", "A coupling's neighbours are the number of such pairs that an atom of its first site has, on average.", "With the same couplings, quantum spins S would have mean-field and Curie–Weiss temperatures (S + 1)/S times as large as these classical ones.", "The values leave out spin–orbit coupling.", "The remaining notes are on the crystal's structure and ground state.", "r²SCAN can choose the wrong magnetic order, or give one to a crystal that really has none."], "caution": "Some of these results are doubtful; see the notes after them.", "values": {"neel_temperature_K": null, "mean_field_temperature_K": null, "curie_weiss_temperature_K": -156, "model_keeps_the_order": false, "magnon_bandwidth_meV": null, "mean_spins_with_what_they_induce_μB": {"Fe": 3.94}, "chief_couplings": [{"pair": "Fe–Fe", "distance_Å": 3.75, "neighbours": 2, "spins": "opposed", "J_meV": -10.1}, {"pair": "Fe–Fe", "distance_Å": 6.28, "neighbours": 2, "spins": "opposed", "J_meV": -0.7}, {"pair": "Fe–Fe", "distance_Å": 7.51, "neighbours": 2, "spins": "parallel", "J_meV": -1.3}, {"pair": "Fe–Fe", "distance_Å": 7.6, "neighbours": 4, "spins": "half opposed", "J_meV": -0.45}, {"pair": "Fe–Fe", "distance_Å": 8.49, "neighbours": 2, "spins": "half opposed", "J_meV": -7.7}]}, "structure": {"cell": {"a": 11.589, "b": 3.753, "c": 14.387}, "sites": [["Fe", "4c", 0.1818, 0.25, 0.1656], ["Sb", "4c", 0.0386, 0.25, 0.6183], ["Sb", "4c", 0.3576, 0.25, 0.4392], ["S", "4c", 0.0737, 0.25, 0.3077], ["S", "4c", 0.201, 0.25, 0.7257], ["S", "4c", 0.2711, 0.25, 0.0081], ["S", "4c", 0.4506, 0.25, 0.5951]], "relaxed_in": "r²SCAN", "starting_structure": "a measured one from the Crystallography Open Database"}, "ground_state": {"method": "r²SCAN", "program": "dft", "energy_above_hull_meV_per_atom": null, "magnetic_order": "antiferromagnetic"}, "notes_on_the_results": {"notes": ["In this calculation it is an insulator.", "All of one atom's couplings add up to: Fe +20.4 meV. In such a sum each counts as positive where it favours this order. The model fades them out between 7 and 14 Å, and each sum is of the faded ones, though the chief couplings are given whole. In the model, parallel spins lie 30 meV per spin above this order, with the structure held.", "Cooled in UppASD, the model ends in a spiral or canted state, 4.7 meV per spin below this order. That gain is 31.7% of the cooled state's energy. In that state the Fe–Fe pairs at 3.75 Å that are opposed in this order have a mean cosine of −0.75, and the Fe–Fe pairs at 8.49 Å that are parallel in this order have a mean cosine of −0.89.", "In a classical Monte Carlo (UppASD) the cooled state orders at 50 K, against 114 K in mean field. Since that state isn't the collinear order that was calculated, neither of its temperatures is given as a value. Couplings from small turns may not hold so far from the calculated order, so they suggest only that turning some spins would lower it.", "The response is on a k-mesh of 24 points, with a smearing of 0.05 eV.", "For Cr, Mn, Fe and Ni, r²SCAN's couplings are usually too strong (judging by Alaei et al., arXiv:2504.15764). Classical spins order too low, which partly hides that in the temperature.", "The remaining notes are on the crystal's structure and ground state.", "The energy above the hull isn't given, since it didn't pass our checks.", "Without a U, the gap in r²SCAN of a compound with moments on an open d shell can be several times too narrow."]}, "run_times": {"this_property": ["r²SCAN single point (56 atoms, 12 k-points, spin-polarised, light settings): 18 s on 16 vCPUs (AMD EPYC).", "r²SCAN single point with exchange couplings (56 atoms, 24 k-points, spin-polarised): 13 min on 60 vCPUs (Intel Xeon).", "UppASD, classical Heisenberg Monte Carlo temperature scan with the model's ground state (8 spins and 304 couplings per cell, supercells of some thousands of spins): 2.8 min on 2 vCPUs (AMD EPYC).", "Together these used 13 vCPU-hours."]}}